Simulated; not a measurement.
{"formula": "Zn3(PO4)2·H2O", "space_group": "P2_1/c", "property": "a calculation that gave no result", "of": {"calculation": "Bader's analysis"}, "method": {"name": "Bader's analysis, for the crystal as relaxed in r²SCAN", "program": "dft"}, "notes": ["The remaining notes are on the crystal's structure and ground state.", "The gap in r²SCAN is typically 20 to 30% too narrow, by our tests."], "structure": {"cell": {"a": 8.703, "b": 4.872, "c": 16.692, "beta": 94.96}, "sites": [["Zn", "4e", 0.0652, 0.2028, 0.3464], ["Zn", "4e", 0.1711, 0.2016, 0.5558], ["Zn", "4e", 0.4195, 0.0083, 0.8194], ["H", "4e", 0.4181, 0.715, 0.0662], ["H", "4e", 0.4311, 0.0468, 0.4071], ["P", "4e", 0.1834, 0.7072, 0.4444], ["P", "4e", 0.2632, 0.0075, 0.2172], ["O", "4e", 0.0365, 0.6475, 0.9031], ["O", "4e", 0.1157, 0.66, 0.7096], ["O", "4e", 0.1378, 0.1011, 0.9515], ["O", "4e", 0.2192, 0.6747, 0.0289], ["O", "4e", 0.242, 0.2322, 0.2826], ["O", "4e", 0.3046, 0.1545, 0.1403], ["O", "4e", 0.316, 0.7445, 0.3929], ["O", "4e", 0.4062, 0.6713, 0.7418], ["O", "4e", 0.4718, 0.232, 0.4174]], "relaxed_in": "r²SCAN", "starting_structure": "a calculated one from the Materials Project"}, "ground_state": {"method": "r²SCAN", "program": "dft", "energy_above_hull_meV_per_atom": 0, "magnetic_order": "none"}, "notes_on_the_results": {"notes": ["The DFT code has no result, since this run didn't finish."]}, "run_times": {"this_calculation": ["r²SCAN single point with Bader charges, stopped by an error, 3 runs (64 atoms, 70 k-points): 2.8 to 5.6 min each on 16 vCPUs (AMD EPYC), summing to 13 min."]}}